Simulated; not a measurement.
{"formula": "(NH4)3Zr2(SO4)F9·2H2O", "space_group": "C2/m", "property": "refractive index and optical absorption", "method": {"name": "r²SCAN+rVV10 by independent particles, moved to HSE06's gap, without excitons, local fields, phonons or spin–orbit coupling", "program": "dft", "known_error": "In our tests on 54 crystals with direct gaps over 1.2 eV, it missed the refractive index measured below the gap by 3% on average, while Abbe numbers were about a quarter too high, and absorption near the edge was often only half the measured."}, "notes": ["Local fields would lower the index and the absorption most for light polarised perpendicular to its layers. In our tests on four layered semiconductors, that index less the one within the layers was 0.2 to 0.6 too high, so a large birefringence may be half the real one, and a small one many times too small or of the wrong sign.", "The onsets share the error of HSE06's gap. In our tests on 19 crystals other than halides to which it gave over 6 eV, HSE06 missed the measured gap, mostly an edge of absorption, by 0.65 eV on average, and was usually too narrow.", "Coordinates of k are in the reciprocal axes of the conventional cell.", "The remaining notes are on the crystal's structure and ground state.", "The gap in r²SCAN+rVV10 is typically 20 to 30% too narrow, by our tests."], "structure": {"cell": {"a": 12.12, "b": 10.048, "c": 11.831, "beta": 116.72}, "sites": [["N", "4g", 0, 0.1822, 0], ["N", "4i", 0.3122, 0, 0.7107], ["N", "4i", 0.3287, 0, 0.3455], ["H", "4i", 0.3678, 0, 0.6663], ["H", "4i", 0.3716, 0, 0.4423], ["H", "4i", 0.363, 0, 0.8065], ["H", "4i", 0.3952, 0, 0.3152], ["H", "8j", 0.0392, 0.2394, 0.0793], ["H", "8j", 0.0688, 0.1239, 0.9967], ["H", "8j", 0.0965, 0.3347, 0.8235], ["H", "8j", 0.1712, 0.1949, 0.8474], ["H", "8j", 0.2265, 0.4171, 0.6862], ["H", "8j", 0.2438, 0.4178, 0.3164], ["Zr", "8j", 0.0648, 0.1796, 0.387], ["S", "4i", 0.2964, 0, 0.0006], ["O", "4i", 0.1826, 0, 0.0173], ["O", "4i", 0.4061, 0, 0.1287], ["O", "8j", 0.0919, 0.2418, 0.7958], ["O", "8j", 0.1977, 0.3791, 0.0681], ["F", "4f", 0.25, 0.25, 0.5], ["F", "4i", 0.0305, 0, 0.706], ["F", "4i", 0.1734, 0, 0.4578], ["F", "8j", 0.048, 0.3733, 0.4023], ["F", "8j", 0.1004, 0.1666, 0.5829], ["F", "8j", 0.1398, 0.1868, 0.2667]], "relaxed_in": "r²SCAN+rVV10", "starting_structure": "a measured one from the Crystallography Open Database"}, "values": {"refractive_index_at_long_wavelengths": 1.55, "electronic_permittivity": 2.39, "refractive_index_at_589_nm": 1.56, "refractive_index_at_589_nm_by_polarisation": {"nearly perpendicular to the ab plane": 1.54, "at 5° from a": 1.55, "along b": 1.57}, "birefringence_at_long_wavelengths": 0.024, "birefringence_at_589_nm": 0.025, "abbe_number": 80, "onset_of_direct_absorption_at_1_per_μm_eV": 7.62, "onset_above_band_gap_eV": 1.3, "onset_of_direct_absorption_at_10_per_μm_eV": 8.89, "direct_absorption_at_589_nm_per_μm": 0, "efficiency_of_an_ideal_solar_cell_0.5_μm_thick_by_direct_absorption_percent": 0.0}, "ground_state": {"method": "r²SCAN+rVV10", "program": "dft", "energy_above_hull_meV_per_atom": 0, "magnetic_order": "none"}, "notes_on_the_results": {"notes": ["Every transition is moved up by 1.31 eV, which makes the least direct gap 6.35 eV, as in HSE06. That is also its band gap, to within 0.02 eV.", "The transition across r²SCAN+rVV10's least direct gap, at the zone-boundary point k = (1, 0, −0.5), is forbidden or nearly so: its Kane energy 2|p|²/m is under 0.01 eV. The first transition at that point whose mean Kane energy is 1 eV or more lies 2.93 eV higher.", "Direct absorption that is under 1 per μm, but can still matter in a thick piece, begins at the least direct gap of 6.35 eV.", "Some polarisation reaches 1 per μm at 7.22 eV, and at 7.75 eV all of them do, a spread of 0.53 eV. The first polarisation lies at 54° from c and the last along b, 90° apart. In between, the strongest absorption falls back to 0.84 per μm, at 7.44 eV.", "Up to 13 eV, the mean ε₂, smoothed by 0.1 eV, has peaks of 1.2 at 9.1 eV and 3.3 at 12.4 eV."]}, "run_times": {"this_property": ["HSE06 single point with band energies (74 atoms, 9 k-points, bands at 6 k-points): 27 s on 16 vCPUs (AMD EPYC).", "r²SCAN+rVV10 single point with independent-particle optics (74 atoms, 36 k-points, 18-point k-mesh for the optics, 345 bands, k·p interpolation between the k-points): 89 s on 16 vCPUs (Intel Xeon).", "r²SCAN+rVV10 single point with independent-particle optics (74 atoms, 36 k-points, 1 k-point for the optics, 135 empty bands): 29 s on 16 vCPUs (AMD EPYC).", "Together these used 39 vCPU-minutes."]}}